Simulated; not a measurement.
{"formula": "YFeO3", "space_group": "Pnma", "property": "the paramagnet's gap, local moment and mass enhancement, from its frontier d bands alone", "method": {"name": "DMFT on the frontier bands, starting from the crystal as relaxed in r²SCAN+U (U = 2.5 eV on Fe)", "program": "w2dynamics 1.1.5; Quantum ESPRESSO 7.5; our DFT code; TRIQS 4.0.2", "settings": {"bands": "r2scan", "kelvin": 600}, "run_in": "r²SCAN+DMFT on the frontier bands at 600 K", "by_quantity": ["band gap: r²SCAN+DMFT on the frontier bands at 600 K, paramagnetic"], "in_general": "Dynamical mean-field theory, by quantum Monte Carlo without magnetic order, on only the r²SCAN d bands at the Fermi level, which must stand apart. U and J come from the constrained RPA, raised by 15% (PBEsol's by 30%) where only some d orbitals count. Only density–density terms are kept. Correlations between atoms, spin–orbit coupling and other bands, which may narrow a gap, are left out. Quantum ESPRESSO gives the bands, our DFT code U and J, w2dynamics the impurity's solution, and TRIQS the lattice sums. Our own scripts choose the bands, run the loop, fit the self-energy, and derive gaps, masses and γ.", "caveats": ["The gap is found from a self-energy that is continued from imaginary frequencies, so gaps that differ by under about 0.4 eV may differ only by noise.", "Whether and by how much the calculated U and J are raised was chosen here to suit measured gaps and heat capacities, perhaps including this crystal's."]}, "values": {"paramagnet's_state_by_DMFT_on_the_frontier_bands_(insulator_semimetal_bad_metal_damped_metal_or_Fermi_liquid)": "insulator", "paramagnet's_gap_by_DMFT_on_the_frontier_bands_in_eV": 1.4, "gap_clear_of_the_other_bands_in_DMFT_on_the_frontier_bands": true, "mass_enhancement_by_DMFT_on_the_frontier_bands": null, "electronic_heat_capacity_coefficient_γ_by_DMFT_on_the_frontier_bands_per_formula_unit_in_mJ/(mol_K²)": null, "paramagnet's_lasting_local_moment_along_one_axis_by_DMFT_on_the_frontier_bands_in_μB": 1.0, "instantaneous_local_moment_along_one_axis_by_DMFT_on_the_frontier_bands_in_μB": 1.03}, "structure": {"cell": {"a": 5.601, "b": 7.629, "c": 5.285}, "sites": [["Y", "4c", 0.0687, 0.25, 0.4811], ["Fe", "4a", 0, 0, 0], ["O", "4c", 0.459, 0.25, 0.6127], ["O", "8d", 0.1958, 0.558, 0.6929]], "relaxed_in": "r²SCAN+U (U = 2.5 eV on Fe)", "starting_structure": "a measured one from the Crystallography Open Database"}, "notes_on_the_results": {"notes": ["DMFT of the paramagnet at 600 K, by w2dynamics and TRIQS on Fe's d bands alone, which in Quantum ESPRESSO's r²SCAN (with PBEsol's pseudopotentials) without spin are 4.41 eV wide and hold 5 electrons in five orbitals on each Fe. The constrained RPA, by our DFT code, gives U = 3.9 and J = 0.47 eV. They aren't raised where all five orbitals count, so a like crystal in which fewer count is treated as more strongly correlated. Without spin, r²SCAN split the d orbitals of the high-spin salts Li₆MnCl₈, MnPS₃ and CoCl₂ about twice as far as PBEsol did. With five electrons that lowers the cost of moving one, and can give a false low spin.", "The paramagnet is an insulator, with a gap of 1.4 eV, where the bands have none. That counts these bands alone. In r²SCAN the nearest others lie 1.7 eV below the Fermi level and 5.0 eV above it, which is outside the gap if it opens evenly about that level.", "The number of electrons on each Fe fluctuates by ±0.27. Electrons in each orbital: t₂g 1.73; t₂g 1.57; t₂g 1.67; eg 0.02; eg 0.01. The bands have 1.59, 1.53, 1.73, 0.08 and 0.07.", "Its moment is 1.03 μB at any instant, as a root mean square along one axis, and 1.00 μB of that lasts rather than being screened. The ground state has 3.9 μB, so its atoms were probably relaxed for another spin state than this one. The states peak at roughly −0.9, +1.0 and +2.3 eV from the middle of the gap. The gap is found from a self-energy that is continued from imaginary frequencies, so gaps that differ by under about 0.4 eV may differ only by noise."], "on_the_method": {"caveats": ["The paramagnet is an insulator, with a gap of 1.4 eV, where the bands have none. That counts these bands alone."]}}, "run_times": {"this_calculation": ["Quantum ESPRESSO, r²SCAN ground state and orbital-projected bands (20 atoms): 11 min on 16 vCPUs (AMD EPYC)."]}}